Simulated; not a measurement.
{"formula": "La4ZnIn", "space_group": "C2/m", "property": "magnetic ground state among collinear orders", "method": {"name": "r²SCAN", "program": "dft", "known_error": "On metals with no moment on V to Ni or in an f shell in our tests, it told rightly whether a magnet has a net moment or is an antiferromagnet in 4 of 7, gave moments to 7 of 18 that have no magnetic order, and made weak magnets' moments several times too large. Its competing phases and elements may have used any of our builds. Put on one zero, their energies agreed within 0.13 meV per atom in nine of ten, but about one magnetic run in fifty ended in another state."}, "notes": ["The moments are spins alone, and a site's is that within a sphere whose radius is about 0.4 of its atom's shortest bond.", "A label such as La1 counts that element's sites, in the structure's order.", "The polarisation is averaged over about 0.1 eV.", "r²SCAN can give a metal moments that are too large, or that the real one lacks, and can choose the wrong order."], "caution": "Some of these results are doubtful; see the notes after them.", "structure": {"cell": {"a": 12.791, "b": 3.958, "c": 7.996, "beta": 108.13}, "sites": [["La", "4i", 0.3515, 0, 0.6883], ["La", "4i", 0.3579, 0, 0.1652], ["Zn", "2a", 0, 0, 0], ["In", "2c", 0, 0, 0.5]], "relaxed_in": "r²SCAN", "starting_structure": "a calculated one from the Alexandria database"}, "values": {"magnetic_order": "ferromagnetic", "kind_of_order_is_decided_in_this_method": false, "net_moment_μB_per_formula_unit": 2.44, "magnetisation_T": 0.15, "site_moments_μB": {"La1": 0.28, "La2": 0.25, "Zn": -0.09, "In": -0.04}, "spin_polarisation_at_fermi_level_percent": 29, "list_of_orders": [{"order": "parallel spins", "energy_meV_per_magnetic_atom": 0}, {"order": "spins opposed in none of the La1–La2 pairs at 3.53 Å, none of the La2–La2 pairs at 3.74 Å, none of the La1–La2 pairs at 3.79 Å and all of the La1–La1 pairs at 3.85 Å (0.3 μB on only half of the La)", "energy_meV_per_magnetic_atom": 5.5}, {"order": "spins opposed in half of the La1–La1 pairs at 3.85 Å (0.2 μB on only half of the La)", "energy_meV_per_magnetic_atom": 8.5}, {"order": "spins opposed in all of the La1–La2 pairs at 3.53 Å, all of the La2–La2 pairs at 3.74 Å, 1/3 of the La1–La2 pairs at 3.79 Å and all of the La1–La1 pairs at 3.85 Å (0.2 μB on only half of the La)", "energy_meV_per_magnetic_atom": 9.6}]}, "ground_state": {"method": "r²SCAN", "program": "dft", "energy_above_hull_meV_per_atom": 35}, "notes_on_the_results": {"notes": ["By their coarse meshes of k-points, the list's energies can be several meV off.", "The crystal's relaxation moved far from the starting structure.", "The magnetic order is undecided, since a rougher run with opposed spins, which are slight within the atomic spheres, ended near or below parallel spins and wasn't followed up. The values are for the lowest of the other states.", "No state is clearly lower than this one, of those found from 30 collinear starts. The list's distances and energies, per La, are from rougher runs with fewer k-points, on the structure relaxed from parallel spins. With the full k-points, and relaxed only where that promised a gain, the best other state lies 6.0 meV per La higher. The list leaves out further states, from +9.6 up. One rougher run, whose opposed spins are slight within the atomic spheres, ended 1.1 meV per La above parallel spins, and isn't counted among the other states. So parallel spins may lead by less or not at all."]}}